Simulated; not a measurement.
{"formula": "LaNiAs", "space_group": "P-6m2", "property": "orbital make-up of the electronic states", "method": {"name": "r²SCAN, with Löwdin's projections of the states", "program": "our DFT code", "known_error": "In our tests on 61 crystals, our DFT code and VASP agreed within 0.05 eV on a centre and 1 point on a share nine times in ten, but another choice of orbitals often changes a share by 10 to 60% of itself, and typically moves a centre by 0.1 eV, or by 0.3 for an early metal's d and 0.7 for a metal's p."}, "notes": ["Our DFT code projects the states on free atoms' orbitals, made orthogonal by Löwdin's method, and our own script averages over energy, so counts and shares are approximate.", "A shell's centre is the mean energy of the middle 80% of its filled states, over all its element's atoms, and its marks are the means around their 10% and 90% points. Its count includes its share of the bonds, so a formally empty shell has one too.", "Energies are from the Fermi level, and states are counted down to −12 eV, or −17 for La 5d, As 4s and As 4p. A shell may have gaps between its marks, so its centre is a mean and needn't be a level. Weight in a distant band can pull a mark far out, and the centre too.", "Densities of states are of both spins, and are converged to about 5%, except beside narrow peaks and in dips. Those at the Fermi level are averaged over about 0.1 eV, so beside a steep edge they take in its tail.", "The rest of the states lies in shells that aren't named, such as most elements' outer s, or in no orbital, as between the atoms. Most metals' empty p shells aren't projected on, so their neighbours' counts and shares take in part of that weight.", "The d shell of La is wide enough to take in part of the neighbours' states, so its weight in the filled states and at the Fermi level can be too high.", "The f shell of La is empty in the free atom, so its count is mixed in from other states, and its weight in the filled states and at the Fermi level depends much on the projection."], "caution": "The crystal's structure or ground state is in some doubt; see the notes after the results.", "values": {"filled_shells": {"La 5d": {"electrons_per_atom": 2.1, "centre_eV": null, "lower_mark_eV": null, "upper_mark_eV": -0.6}, "La 4f": {"electrons_per_atom": 0.2, "centre_eV": -1.84, "lower_mark_eV": -4.7, "upper_mark_eV": -0.5}, "Ni 3d": {"electrons_per_atom": 8.9, "centre_eV": -1.71, "lower_mark_eV": -3.2, "upper_mark_eV": -0.8}, "As 4s": {"electrons_per_atom": 1.5, "centre_eV": -11.23, "lower_mark_eV": -11.5, "upper_mark_eV": -9.5}, "As 4p": {"electrons_per_atom": 3.8, "centre_eV": -3.4, "lower_mark_eV": -5.0, "upper_mark_eV": -1.0}}, "states_at_the_fermi_level_per_eV_per_atom": 0.32, "mean_states_per_eV_per_atom_in_ranges_from_the_fermi_level": {"−1.5 to 0 eV": 1.01, "−0.3 to 0 eV": 0.31, "0 to 0.3 eV": 0.56, "0 to 1.5 eV": 0.45}, "shares_at_the_fermi_level_percent": {"La 5d": 47, "Ni 3d": 23, "As 4p": 13, "La 4f": 4, "the rest": 12}, "states_at_the_fermi_level_per_eV_per_atom_of_its_element": {"La 5d": 0.46, "La 4f": 0.042, "Ni 3d": 0.22, "As 4s": 0.005, "As 4p": 0.13}}, "structure": {"cell": {"a": 4.154, "c": 12.379}, "sites": [["La", "1a", 0, 0, 0], ["La", "2g", 0, 0, 0.3334], ["Ni", "1d", "1/3", "2/3", 0.5], ["Ni", "2i", "2/3", "1/3", 0.1668], ["As", "1f", "2/3", "1/3", 0.5], ["As", "2h", "1/3", "2/3", 0.167]], "relaxed_in": "r²SCAN", "starting_structure": "a calculated one from the Alexandria database"}, "ground_state": {"method": "r²SCAN", "program": "our DFT code", "energy_above_hull_meV_per_atom": 52, "magnetic_order": "none"}, "notes_on_the_results": {"notes": ["Part of La 5d lies far down, among the s bands, which pull its lower mark down to −8.2 eV, and can pull its centre too, which comes out at −2.77 eV, so neither is given as a value.", "Within 1.5 eV of the Fermi level the density of states, per eV and atom and averaged over about 0.1 eV, is highest (2.00) at the lower end of that range. Within 1.5 eV of the Fermi level it is lowest (0.12) at +1.35 eV.", "The remaining notes are on the crystal's structure and ground state.", "Another structure of this formula, one built by analogy with a form of LaPdAs, in space group P6_3/mmc, lies 5 meV per atom below the crystal."]}, "run_times": {"this_property": ["Our DFT code, r²SCAN single point with density of states (9 atoms, 300 k-points, 1,944-point k-mesh for the density of states): 28 s on 16 vCPUs (AMD EPYC)."]}}